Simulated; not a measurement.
{"formula": "Sc3FeAl3Ge2", "space_group": "P-62m", "property": "magnetic ordering temperature, exchange couplings and magnons", "method": {"name": "r²SCAN linear response, with a classical Monte Carlo", "program": "The DFT code and UppASD 6.0.2"}, "notes": ["The spins are turned slightly, with all the electrons free to relax, and the energy is mapped on E = −Σ J e·e over pairs of unit vectors, so a positive J favours parallel spins.", "The Curie–Weiss temperature is much rougher than an ordering temperature, and can have the wrong sign where couplings compete.", "A coupling's neighbours are the number of such pairs that an atom of its first site has, on average.", "The remaining notes are on the crystal's structure and ground state.", "r²SCAN can give a metal moments that are too large, or that the real one lacks, and can choose the wrong order."], "caution": "Some of these results are doubtful; see the notes after them.", "values": {"neel_temperature_K": 118, "mean_field_temperature_K": 486, "curie_weiss_temperature_K": -609, "model_keeps_the_order": true, "magnon_bandwidth_meV": 159, "fastest_magnon_speed_km_per_s": 97, "slowest_magnon_speed_km_per_s": 29, "mean_spins_by_hirshfeld_partitioning_μB": {"Fe": 1.49}, "chief_couplings": [{"pair": "Fe–Fe", "distance_Å": 3.99, "neighbours": 2, "spins": "opposed", "J_meV": -66.1}, {"pair": "Fe–Fe", "distance_Å": 7.76, "neighbours": 12, "spins": "opposed", "J_meV": -0.22}, {"pair": "Fe–Fe", "distance_Å": 7.98, "neighbours": 2, "spins": "parallel", "J_meV": -5.8}]}, "structure": {"cell": {"a": 6.652, "c": 3.991}, "sites": [["Sc", "3f", 0.408, 0, 0], ["Fe", "1a", 0, 0, 0], ["Al", "3g", 0.7685, 0, 0.5], ["Ge", "2d", "1/3", "2/3", 0.5]], "relaxed_in": "r²SCAN", "starting_structure": "a calculated one from the Open Quantum Materials Database"}, "ground_state": {"method": "r²SCAN", "program": "dft", "energy_above_hull_meV_per_atom": 0, "magnetic_order": "antiferromagnetic"}, "notes_on_the_results": {"notes": ["The state that began with all its spins parallel has lost its moments, and lies 52 meV per spin above this order in r²SCAN, which is far less than parallel spins do in the model. So its spins don't follow the model, and none of these values can be relied on.", "In this calculation it is a metal. The moment on Sc (0.10 μB) counts as induced, and not as a spin. Induced moments are by Hirshfeld's partitioning. The spins of Fe are given the atoms' own moments, by Hirshfeld's partitioning, since the DFT code's figure for the moment that turns with each is much smaller, or of the other sign. The magnons depend on that choice, and are rough.", "All of one atom's couplings add up to: Fe +126 meV. In such a sum each counts as positive where it favours this order. The model fades them out between 12 and 24 Å, and each sum is of the faded ones, though the chief couplings are given whole. In the model, parallel spins lie 142 meV per spin above this order, with the structure held.", "In the model this order is stable against every small turn, so no spiral, canting or other order lies lower.", "The magnons are from linear spin-wave theory without anisotropy. The higher magnons would be broadened by the electrons' spin flips.", "The response is on a k-mesh of 448 points, with a smearing of 0.1 eV.", "A metal's distant couplings converge slowly. In our test on 142 metals of up to 16 atoms, by the force theorem, a k-mesh 1.5 times as fine, with the couplings faded out by 36 Å, changed the mean-field temperature by a median 1%. It changed those stiffnesses and magnon speeds that we would give as values by a median 3%, and one in ten by over 14%, and it reversed the order's stability against small turns in 9 of the metals."]}, "run_times": {"this_property": ["r²SCAN single point (18 atoms, 4×4×4 k-mesh, spin-polarised, light settings): 21 s on 4 vCPUs (AMD EPYC).", "r²SCAN single point with exchange couplings (18 atoms, 448 k-points, spin-polarised): 6.5 min on 16 vCPUs (Intel Xeon).", "UppASD, classical Heisenberg Monte Carlo temperature scan with the model's ground state and spin waves (2 spins and 390 couplings per cell, supercells of some thousands of spins): 2.8 min on 2 vCPUs (AMD EPYC).", "Together these used 1.8 vCPU-hours."]}}